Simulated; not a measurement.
{"formula": "SrGeO3", "space_group": "Pm-3m", "property": "relaxed structure and ground state", "method": {"name": "rev-vdW-DF2", "program": "VASP 6.6.1", "in_general": "The crystal is relaxed with density functional theory in VASP, a plane-wave PAW code, using rev-vdW-DF2, a nonlocal van der Waals functional, with spin. DFT starts from a learned potential's guess (PET-MAD or PET-OMat) where that lies near the starting structure, and from the starting structure too where the guess goes far. A few collinear magnetic orders are tried wherever a moment survives, and the relaxation keeps the starting symmetry unless such an order lowers it. All this is at 0 K, for perfectly ordered crystals, without zero-point energy, spin–orbit coupling or a Hubbard U. VASP gives the energies, forces and stresses, and our own optimiser moves the atoms and the cell, with the stress corrected for the finite cutoff."}, "structure": {"cell": {"a": 3.826}, "sites": [["Sr", "1a", 0, 0, 0], ["Ge", "1b", 0.5, 0.5, 0.5], ["O", "3c", 0, 0.5, 0.5]], "relaxed_in": "rev-vdW-DF2", "starting_structure": "a measured one from the Crystallography Open Database", "before_relaxation": {"space_group": "Pm-3m", "cell": {"a": 3.797}, "sites": [["Sr", "1a", 0, 0, 0], ["Ge", "1b", 0.5, 0.5, 0.5], ["O", "3c", 0, 0.5, 0.5]]}}, "values": {"volume_Å3_per_atom": 11.21, "density_g_per_cm3": 6.17, "formation_energy_eV_per_atom": -2.381, "band_gap_eV": 0.0, "magnetic_order": "none"}, "measured": ["Measured at 298 K: a = 3.797 Å (Nakatsuka et al., Journal of Mineralogical and Petrological Sciences 113, 280, 2018; COD 1551299). That crystal was made under high pressure. The relaxed volume is 2.3% larger."], "notes_on_the_results": {"notes": ["Relaxed SrGeO₃: space group Pm-3m, 5 atoms in the primitive cell, 11.21 Å³ per atom, 6.17 g/cm³", "Neighbours: Sr has 12 O at 2.71 Å [SrO₁₂ cuboctahedron]. Ge has 6 O at 1.91 Å [GeO₆ octahedron]. O has 2 Ge at 1.91 Å (180° apart) and 4 Sr at 2.71 Å. The shortest Sr–Ge distance is 3.31 Å, Sr–Sr 3.83 Å and Ge–Ge 3.83 Å.", "Formation energy: −2.381 eV per atom, from fcc Sr (space group Fm-3m), Ge (space group Fd-3m) and O₂ molecules.", "Magnetism: no moments survive from a start with parallel spins.", "Band gap (rev-vdW-DF2): none, or under 0.05 eV, as the valence and conduction bands touch or nearly do. They are at most 0.04 eV apart, and the search goes no further. The density of states at the Fermi level, averaged over about 0.1 eV, is under 0.02 per eV per atom."]}, "run_times": {"this_calculation": ["The learned potential PET-MAD, first guess at the structure, which DFT may not use (5 atoms): 11 s on 4 vCPUs (Intel Xeon).", "VASP, rev-vdW-DF2 single point, 2 runs (5 atoms): 20 s (5×5×5 k-mesh, spin-polarised, light settings) and 33 s (864 k-points) on 16 vCPUs (AMD EPYC).", "The learned potential PET-OMat, finite-difference Hessian to precondition DFT's relaxation, 2 runs (5 atoms): 8 to 9 s each on 4 vCPUs (AMD EPYC).", "VASP, rev-vdW-DF2 relaxation, 2 runs (5 atoms, 3 steps): 43 s (500 k-points) and 49 s (256 k-points) on 16 vCPUs.", "VASP, rev-vdW-DF2 single point with band energies (5 atoms, 864 k-points, bands at 333 k-points): 76 s on 16 vCPUs (AMD EPYC).", "Together these used 61 vCPU-minutes."]}}